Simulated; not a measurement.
{"material": "amorphous SiO₂/largely crystalline HfO₂ with an oxide layer of 50% In and 50% Mo", "family": "dipole layers between amorphous silica and largely crystalline hafnia", "design": {"dopant": "Mo", "codopant": "In", "share": 50}, "added_cations_1e14_per_cm2": {"In": 3.63, "Mo": 3.63}, "method": "Learned potentials made this structure. NEP89 quenched the two films, and PET-MAD relaxed them, and then, with every mass set to 25 u, melted the middle of the stack at 5000 K, held it at 3200 K for 4.5 ps, cooled it to 1400 K in 9 ps and then to 100 K, and relaxed it. r²SCAN at 500 eV (PAW, Γ point, dipole correction) then relaxed it for up to 12 steps, towards 0.12 eV/Å. Atoms tagged 0 stayed where the potentials put them, and those tagged 2 moved as one body. The undoped stacks' and crystalline oxides' values were calculated beforehand in the DFT code, with the same PAW files. A threshold shift is the vacuum step of a blank, which is the same stack with a layer of HfO₂, less this stack's.", "check_against_measurements": "This method missed its check: for six elements, differences between mean shifts were 0.32 V off, where 0.25 was allowed and predicting no change gives 0.44. That supports a large change's direction, and not its size. The other quantities are unchecked. No measured shift was compared for In. No measured shift was compared for Mo.", "limits": "There is no silicon channel, gate metal or fixed charge, and the layer was put at the interface by hand. The potentials have no explicit long-range electrostatics. PET-MAD's energies favour large dipoles more than r²SCAN's do, so it probably exaggerates differences between layers. The slab's free faces can set its gap. The melt's height is fixed by an assumed volume for each oxide, which the added thickness mostly repeats.", "note": "This is one small glass. Its step scatters from glass to glass by 0.6 to 1.2 V, depending on the layer, so only the mean of many is a prediction. A state's shares are as the DFT code divides it among the atoms, and another division would give other shares.", "zero_of_the_shifts": "The blank only adds HfO₂ to HfO₂, which should shift nothing, yet its vacuum step lies 0.26 ± 0.05 V from that of the stack with no layer, for an unknown cause. So the zero of these shifts is unsure by about that much, and those from the blank were mostly more negative than the measured ones. This layer's mean shift is negative from the blank and positive from the stack with no layer, so the calculation doesn't show which way it moves a threshold.", "threshold_shift_of_all_cells_V": {"mean": -0.236, "standard_error": 0.079, "cells": 126, "mean_from_the_stack_with_no_layer": 0.022}, "r2SCAN": {"vacuum_step_hafnia_less_silica_eV": -0.073, "slab_gap_eV": 2.641, "highest_filled_state_shares": {"Si": 0.0, "O": 0.95, "Hf": 0.04, "In": 0.0, "Mo": 0.0}, "lowest_empty_state_shares": {"Si": 0.01, "O": 0.37, "Hf": 0.02, "In": 0.01, "Mo": 0.59}, "threshold_shift_V": -1.194, "largest_force_left_eV_per_angstrom": 0.116, "dopants": {"In": {"effective_coordination_number": 4.75, "oxygen_bond_angstrom": 2.096, "share_of_its_oxygens_on_Si": 0.26, "share_of_its_oxygens_on_Hf": 0.32}, "Mo": {"effective_coordination_number": 4.19, "oxygen_bond_angstrom": 1.803, "share_of_its_oxygens_on_Si": 0.18, "share_of_its_oxygens_on_Hf": 0.29}}, "Si_O_Si_bridges": 43, "oxygens_on_one_Si": 9, "O_O_bonds": 0}, "structure_from_the_learned_potentials": {"cell_angstrom": [10.5, 10.5, 30.0], "elements": "Si O Si O O O O O O Si O O Si O O O Si O O O Si O O O Si O O O O O Si O Si Si Si Si Si Si O O O O O Si Si O O O Si O O Si O Si Si O O Si O Si O O O O Si O O O O O Si O O O O Hf O O O O Hf O O Hf O Hf Hf O O O O O Hf O Hf O Hf O Hf Hf Hf O Hf O Hf O Hf O Hf O O Hf O O Hf O Hf O O O O O O Hf Hf Hf Hf O O O O Hf O O O O O O O O O Hf O O O In Mo O O Mo O O O In O In O O Mo O O O O O O O In O Mo O", "tags": "11010110011110111000000011111010111100011100100100101001100110111001000112222112122212121111211211121212221122211211221112111221122222221111221211111111111111111111111111", "positions_angstrom": [[8.538, 2.094, 14.689], [8.578, 2.55, 13.136], [9.562, 9.841, 6.51], [7.816, 8.407, 13.356], [8.583, 8.67, 5.902], [9.645, 4.212, 10.589], [0.863, 3.518, 12.402], [3.155, 3.699, 8.065], [9.185, 4.072, 5.805], [0.961, 6.892, 11.091], [4.266, 6.966, 12.218], [1.756, 7.564, 12.288], [7.427, 7.508, 9.666], [2.905, 9.26, 7.797], [3.917, 8.371, 10.009], [5.494, 3.072, 9.896], [2.627, 8.439, 9.139], [1.441, 1.63, 7.5], [7.373, 2.01, 5.984], [2.531, 6.176, 7.515], [7.741, 3.559, 6.436], [5.068, 5.57, 7.794], [2.299, 7.861, 5.574], [6.284, 1.317, 8.256], [4.664, 10.439, 12.626], [1.324, 2.926, 9.797], [7.907, 8.672, 10.665], [3.799, 3.655, 11.869], [7.945, 0.302, 12.198], [8.574, 0.166, 7.526], [4.538, 6.948, 10.654], [7.752, 3.458, 8.091], [3.161, 7.849, 13.073], [6.866, 2.553, 9.172], [4.88, 2.604, 11.376], [7.673, 1.876, 11.961], [7.122, 0.737, 6.999], [2.515, 6.272, 5.897], [0.587, 4.054, 7.52], [5.193, 0.646, 13.968], [5.772, 9.44, 11.972], [3.697, 5.825, 9.845], [2.121, 0.061, 5.596], [1.067, 1.28, 5.931], [8.888, 5.57, 10.993], [4.037, 5.784, 5.42], [10.129, 0.573, 5.597], [1.268, 7.912, 9.731], [3.575, 5.255, 8.349], [0.416, 9.106, 7.021], [6.22, 2.49, 12.293], [7.108, 8.424, 6.6], [7.784, 5.381, 12.114], [5.492, 5.781, 6.234], [1.964, 9.177, 6.471], [6.042, 6.918, 10.225], [5.882, 6.603, 19.169], [1.657, 3.068, 8.237], [7.347, 8.009, 8.16], [0.713, 3.958, 10.898], [8.385, 6.218, 9.596], [6.373, 9.893, 6.441], [9.932, 6.755, 11.539], [1.399, 5.43, 10.599], [7.387, 9.29, 12.098], [0.985, 2.749, 5.222], [1.237, 5.369, 5.349], [7.897, 2.131, 10.36], [6.233, 7.219, 5.968], [6.572, 4.59, 5.908], [0.334, 4.105, 5.92], [0.98, 6.485, 16.656], [2.931, 1.104, 18.87], [2.347, 8.163, 22.957], [0.584, 3.23, 24.772], [4.096, 7.05, 23.244], [5.842, 5.643, 22.758], [0.687, 1.494, 20.886], [7.629, 9.547, 20.879], [7.6, 0.423, 24.709], [5.822, 0.036, 20.635], [4.092, 3.234, 24.771], [0.591, 0.421, 24.715], [4.09, 1.799, 23.246], [7.577, 6.799, 21.11], [0.596, 7.047, 23.251], [9.367, 5.47, 20.721], [7.588, 3.232, 24.768], [7.794, 4.238, 20.604], [9.38, 6.732, 19.186], [0.511, 9.443, 21.054], [1.109, 1.644, 17.094], [9.338, 4.382, 24.345], [7.055, 2.106, 15.357], [5.803, 5.311, 20.706], [2.334, 0.386, 22.76], [9.346, 0.218, 20.573], [1.613, 4.296, 15.203], [7.438, 2.69, 19.348], [2.338, 4.382, 24.346], [0.482, 8.04, 19.576], [5.84, 2.914, 22.95], [2.268, 0.132, 20.632], [4.089, 5.673, 24.712], [0.586, 1.796, 23.243], [4.102, 8.482, 24.772], [7.644, 8.033, 19.405], [2.327, 6.838, 19.199], [5.841, 4.383, 24.34], [7.596, 8.482, 24.77], [5.847, 8.166, 22.949], [4.238, 7.905, 19.358], [0.448, 4.289, 20.509], [9.339, 5.642, 22.765], [2.308, 5.296, 20.563], [5.913, 1.371, 19.164], [9.349, 9.635, 24.341], [9.35, 8.164, 22.957], [4.061, 1.498, 21.106], [9.261, 0.578, 14.865], [3.964, 9.423, 20.679], [0.601, 8.479, 24.778], [5.759, 3.886, 19.287], [2.6, 10.325, 17.305], [4.134, 2.738, 19.408], [7.591, 1.798, 23.239], [5.849, 9.632, 24.341], [7.361, 7.393, 17.321], [5.904, 9.113, 19.13], [5.844, 0.39, 22.758], [7.587, 5.675, 24.717], [7.596, 7.049, 23.245], [4.093, 0.423, 24.714], [2.337, 2.91, 22.96], [9.345, 0.389, 22.754], [2.332, 5.638, 22.762], [3.14, 7.304, 14.536], [6.552, 5.834, 15.199], [4.153, 6.725, 21.086], [1.094, 9.918, 15.906], [0.59, 5.671, 24.722], [2.348, 9.632, 24.346], [7.592, 1.568, 21.085], [9.338, 2.917, 22.952], [4.622, 5.763, 17.105], [2.542, 3.377, 13.461], [6.459, 5.886, 16.973], [9.338, 9.26, 19.081], [1.564, 1.549, 14.261], [5.125, 1.906, 15.528], [1.71, 9.49, 18.924], [10.291, 4.236, 17.624], [7.391, 4.521, 17.546], [0.627, 2.761, 18.99], [4.249, 1.068, 11.491], [3.001, 6.838, 16.457], [3.624, 8.56, 17.454], [9.23, 1.746, 19.052], [0.457, 1.067, 15.496], [3.4, 9.444, 12.91], [4.255, 3.136, 14.645], [2.462, 3.823, 19.01], [4.956, 2.637, 17.118], [9.397, 5.6, 15.043], [9.773, 2.822, 15.48], [3.971, 0.594, 16.117], [7.926, 6.465, 13.8], [4.012, 4.219, 20.947], [0.207, 4.958, 16.064], [0.612, 6.747, 21.165]]}, "structure_after_r2SCAN": {"cell_angstrom": [10.5, 10.5, 30.0], "elements": "Si O Si O O O O O O Si O O Si O O O Si O O O Si O O O Si O O O O O Si O Si Si Si Si Si Si O O O O O Si Si O O O Si O O Si O Si Si O O Si O Si O O O O Si O O O O O Si O O O O Hf O O O O Hf O O Hf O Hf Hf O O O O O Hf O Hf O Hf O Hf Hf Hf O Hf O Hf O Hf O Hf O O Hf O O Hf O Hf O O O O O O Hf Hf Hf Hf O O O O Hf O O O O O O O O O Hf O O O In Mo O O Mo O O O In O In O O Mo O O O O O O O In O Mo O", "tags": "11010110011110111000000011111010111100011100100100101001100110111001000112222112122212121111211211121212221122211211221112111221122222221111221211111111111111111111111111", "positions_angstrom": [[8.857, 2.078, 14.616], [8.813, 2.527, 13.056], [9.562, 9.841, 6.51], [8.028, 8.425, 13.32], [8.583, 8.67, 5.902], [9.725, 4.209, 10.652], [1.068, 3.685, 12.421], [3.155, 3.699, 8.065], [9.185, 4.072, 5.805], [1.043, 6.921, 11.092], [4.379, 6.941, 12.21], [1.889, 7.553, 12.276], [7.507, 7.489, 9.655], [2.905, 9.26, 7.797], [3.998, 8.346, 9.982], [5.566, 3.049, 9.93], [2.679, 8.483, 9.17], [1.441, 1.63, 7.5], [7.373, 2.01, 5.984], [2.531, 6.176, 7.515], [7.741, 3.559, 6.436], [5.068, 5.57, 7.794], [2.299, 7.861, 5.574], [6.284, 1.317, 8.256], [4.842, 10.387, 12.657], [1.357, 2.934, 9.805], [8.024, 8.655, 10.628], [3.968, 3.67, 11.905], [8.098, 0.294, 12.145], [8.574, 0.166, 7.526], [4.623, 6.92, 10.642], [7.752, 3.458, 8.091], [3.288, 7.793, 13.106], [6.91, 2.532, 9.177], [5.028, 2.593, 11.435], [7.841, 1.869, 11.928], [7.122, 0.737, 6.999], [2.515, 6.272, 5.897], [0.587, 4.054, 7.52], [5.497, 0.58, 13.942], [5.924, 9.406, 11.941], [3.754, 5.807, 9.848], [2.121, 0.061, 5.596], [1.067, 1.28, 5.931], [8.975, 5.586, 10.999], [4.037, 5.784, 5.42], [10.129, 0.573, 5.597], [1.317, 7.986, 9.77], [3.575, 5.255, 8.349], [0.416, 9.106, 7.021], [6.403, 2.498, 12.295], [7.108, 8.424, 6.6], [7.849, 5.438, 12.1], [5.492, 5.781, 6.234], [1.964, 9.177, 6.471], [6.125, 6.885, 10.201], [6.341, 6.418, 19.022], [1.657, 3.068, 8.237], [7.347, 8.009, 8.16], [0.811, 4.008, 10.908], [8.503, 6.227, 9.583], [6.373, 9.893, 6.441], [10.026, 6.755, 11.58], [1.429, 5.483, 10.484], [7.544, 9.282, 12.069], [0.985, 2.749, 5.222], [1.237, 5.369, 5.349], [7.99, 2.101, 10.31], [6.233, 7.219, 5.968], [6.572, 4.59, 5.908], [0.334, 4.105, 5.92], [1.118, 6.437, 16.691], [3.258, 0.986, 18.737], [2.768, 7.966, 22.811], [1.005, 3.032, 24.626], [4.517, 6.852, 23.097], [6.262, 5.445, 22.612], [1.093, 1.318, 20.772], [8.039, 9.368, 20.735], [8.021, 0.225, 24.562], [6.211, -0.147, 20.484], [4.513, 3.036, 24.624], [1.011, 0.223, 24.568], [4.511, 1.601, 23.099], [7.995, 6.609, 20.971], [1.017, 6.849, 23.104], [9.798, 5.289, 20.579], [8.009, 3.035, 24.622], [8.247, 4.049, 20.451], [9.784, 6.565, 19.056], [0.926, 9.25, 20.909], [1.453, 1.564, 16.934], [9.759, 4.185, 24.199], [7.384, 2.065, 15.317], [6.249, 5.126, 20.557], [2.755, 0.189, 22.614], [9.769, 0.012, 20.439], [1.901, 4.32, 15.259], [7.865, 2.464, 19.251], [2.759, 4.184, 24.199], [0.887, 7.86, 19.406], [6.261, 2.716, 22.804], [2.667, -0.045, 20.485], [4.509, 5.476, 24.565], [1.007, 1.598, 23.097], [4.523, 8.284, 24.626], [8.071, 7.867, 19.268], [2.735, 6.669, 18.984], [6.262, 4.186, 24.193], [8.017, 8.285, 24.624], [6.267, 7.969, 22.802], [4.675, 7.724, 19.173], [0.884, 4.112, 20.401], [9.76, 5.445, 22.618], [2.743, 5.137, 20.413], [6.328, 1.169, 19.0], [9.77, 9.437, 24.195], [9.77, 7.966, 22.81], [4.486, 1.304, 20.949], [9.581, 0.562, 14.751], [4.345, 9.237, 20.482], [1.022, 8.282, 24.631], [6.218, 3.679, 19.172], [2.947, 10.204, 17.161], [4.542, 2.579, 19.25], [8.012, 1.601, 23.093], [6.27, 9.434, 24.194], [7.753, 7.316, 17.186], [6.317, 8.931, 18.995], [6.264, 0.192, 22.612], [8.008, 5.477, 24.571], [8.017, 6.852, 23.098], [4.514, 0.225, 24.567], [2.758, 2.713, 22.814], [9.765, 0.192, 22.607], [2.753, 5.44, 22.616], [3.211, 7.179, 14.544], [6.702, 5.888, 15.065], [4.56, 6.545, 20.906], [1.478, 9.838, 15.703], [1.011, 5.474, 24.576], [2.768, 9.434, 24.199], [7.99, 1.375, 20.948], [9.759, 2.719, 22.805], [4.898, 5.764, 17.083], [2.739, 3.44, 13.509], [6.744, 5.868, 16.851], [9.75, 9.092, 18.933], [1.855, 1.529, 14.096], [5.46, 1.845, 15.484], [2.048, 9.364, 18.748], [10.538, 4.109, 17.61], [7.669, 4.477, 17.29], [1.044, 2.594, 18.884], [4.398, 1.057, 11.575], [3.174, 6.7, 16.498], [3.983, 8.46, 17.326], [9.662, 1.542, 18.928], [0.799, 0.974, 15.353], [3.588, 9.392, 12.997], [4.518, 3.01, 14.592], [2.864, 3.687, 18.866], [5.225, 2.589, 17.066], [9.622, 5.544, 15.014], [10.097, 2.812, 15.375], [4.423, 0.463, 16.123], [8.185, 6.49, 13.792], [4.44, 4.05, 20.784], [0.408, 4.89, 16.064], [1.05, 6.574, 21.003]]}, "run_times": ["melt and quench of 2 cells with the learned potential PET-MAD, 64 runs (170 atoms): 1,964 to 9,350 s each on 4 vCPUs (AMD EPYC, Intel Xeon).", "r²SCAN relaxation, 128 runs (170 atoms): 116 to 1,309 s each on 16 vCPUs (AMD EPYC, Intel Xeon).", "HSE06 single point, 4 runs (170 atoms): 805 to 995 s each on 16 vCPUs (Intel Xeon)."]}